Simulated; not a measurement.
{"formula": "V6Mo", "space_group": "R-3", "property": "Bader charges", "method": {"name": "r²SCAN, with Bader's analysis of the density", "program": "our DFT code", "known_error": "In our tests on over 100 crystals, our DFT code's and VASP's mean charges of an element differed by 0.01 e in the median, and by about 0.3 e at most, in perchlorates, where our DFT code's match a calculation with all the electrons."}, "notes": ["A Bader charge is not an oxidation state: in a salt it's usually smaller, and in an alloy it also counts how the atoms share the space.", "Our own script averages the atoms' charges, and gives any maximum of the density on a bond between two like atoms of a non-metal or metalloid to those atoms.", "Electrons between the atoms, as in an electride, count as an atom's unless the density has a maximum there."], "caution": "The crystal's structure or ground state is in some doubt; see the notes after the results.", "values": {"mean_charges_e": {"V": 0.14, "Mo": -0.85}, "mean_basin_volumes_Å3": {"V": 12.8, "Mo": 18.3}}, "structure": {"cell": {"a": 11.189, "c": 2.629}, "sites": [["V", "18f", 0.049, 0.2414, 0.6763], ["Mo", "3a", 0, 0, 0]], "relaxed_in": "r²SCAN", "starting_structure": "a calculated one from the Alexandria database"}, "ground_state": {"method": "r²SCAN", "program": "our DFT code", "energy_above_hull_meV_per_atom": 16, "magnetic_order": "none"}, "notes_on_the_results": {"notes": ["The remaining notes are on the crystal's structure and ground state.", "Another structure of this formula, one built by analogy with a form of V₃W₃Mo, in space group C2/m, lies 8 meV per atom below the crystal."]}, "run_times": {"this_property": ["Our DFT code, r²SCAN single point with Bader charges (7 atoms, 1,280 k-points): 30 s on 4 vCPUs (AMD EPYC)."]}}